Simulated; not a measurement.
{"formula": "Sr(N3)F", "space_group": "P2_1/m", "property": "phonon spectrum", "method": {"name": "harmonic phonons by finite displacements in r²SCAN", "program": "Our DFT code for the forces and phonopy 4.13 for the interpolation, with our own scripts for the force constants and sums", "known_error": "In our tests of r²SCAN, 11 of 136 crystals with a measured structure had an imaginary mode, and in 7 crystals whose lowest mode was at 20i to 73i cm⁻¹, VASP's lay within 9 cm⁻¹ of it."}, "notes": ["The force constants are from frozen waves at 10 distinct wavevectors, on a superlattice that is at least 13 Å across.", "The LO–TO splitting is from Born charges and ε∞ found by perturbation theory in our DFT code with r²SCAN.", "The optical frequencies at Γ are without the shift of the longitudinal modes.", "The zone's boundary is listed only where a wave doubles the cell.", "The dispersion's lines are in the reciprocal axes of the conventional cell, and run from Γ up to the wave that doubles the primitive cell. A point with * is interpolated, which is least sure for the lowest branches, and can make a real mode imaginary. At ζ = 0 the longitudinal modes have their shift for that direction.", "A negative frequency is an imaginary one.", "Wavevectors q are in the reciprocal axes of the conventional cell.", "The remaining notes are on the crystal's structure and ground state.", "r²SCAN makes azides too stable beside N₂. So an azide can seem stable though the real one would release energy by giving off N₂.", "The gap in r²SCAN is typically 20 to 30% too narrow, by our tests."], "caution": "Some of these results are doubtful; see the notes after them.", "values": {"has_imaginary_modes": true, "most_imaginary_frequency_cm-1": -27, "most_imaginary_at": "q = (1/2, 0, 1/2)", "highest_frequency_cm-1": 2263, "optical_frequencies_at_gamma_cm-1": [86, 108, 132, 134, 153, 158, 173, 181, 199, 200, 200, 204, 215, 231, 245, 250, 277, 286, 320, 652, 659, 660, 664, 1400, 1403, 2162, 2181], "highest_longitudinal_frequency_at_gamma_cm-1": 2261, "frequencies_at_zone_boundary_cm-1": {"q = (1/2, 0, 1/2)": [-27, 77, 85, 86, 94, 127, 134, 148, 155, 165, 191, 192, 193, 218, 226, 232, 253, 260, 263, 279, 285, 309, 653, 660, 661, 664, 1401, 1402, 2160, 2252], "q = (1/2, 0, 0)": [40, 59, 72, 101, 102, 117, 156, 157, 157, 165, 171, 184, 212, 215, 218, 220, 254, 258, 261, 277, 285, 319, 653, 659, 660, 664, 1401, 1402, 2177, 2253], "q = (1/2, 1/2, 1/2)": [48, 48, 107, 107, 132, 132, 150, 150, 175, 175, 184, 184, 197, 197, 216, 216, 243, 243, 269, 269, 321, 321, 654, 654, 667, 667, 1401, 1401, 2162, 2162], "q = (1/2, 1/2, 0)": [50, 50, 105, 105, 136, 136, 146, 146, 153, 153, 188, 188, 206, 206, 221, 221, 240, 240, 269, 269, 325, 325, 654, 654, 667, 667, 1401, 1401, 2161, 2161], "q = (0, 0, 1/2)": [56, 57, 59, 88, 91, 116, 138, 154, 161, 186, 186, 191, 200, 204, 205, 223, 234, 250, 255, 286, 286, 359, 656, 659, 660, 664, 1400, 1403, 2160, 2191], "q = (0, 1/2, 0)": [73, 73, 116, 116, 124, 124, 164, 164, 167, 167, 172, 172, 202, 202, 212, 212, 250, 250, 269, 269, 314, 314, 654, 654, 668, 668, 1402, 1402, 2154, 2154], "q = (0, 1/2, 1/2)": [85, 85, 112, 112, 119, 119, 139, 139, 162, 162, 190, 190, 213, 213, 228, 228, 236, 236, 268, 268, 310, 310, 654, 654, 668, 668, 1402, 1402, 2155, 2155]}, "dispersion_cm-1": {"(ζ, 0, 0)": {"ζ = 0": [0, 0, 0, 86, 108, 134, 135, 153, 158, 181, 185, 200, 201, 205, 215, 229, 245, 250, 273, 277, 286, 327, 653, 659, 660, 664, 1401, 1403, 2162, 2256], "ζ = 1/4*": [32, 39, 44, 94, 108, 124, 137, 156, 158, 174, 188, 188, 202, 215, 218, 223, 252, 253, 261, 279, 285, 323, 653, 659, 660, 664, 1398, 1405, 2169, 2254], "ζ = 1/2": [40, 59, 72, 101, 102, 117, 156, 157, 157, 165, 171, 184, 212, 215, 218, 220, 254, 258, 261, 277, 285, 319, 653, 659, 660, 664, 1401, 1402, 2177, 2253]}, "(0, ζ, 0)": {"ζ = 0": [0, 0, 0, 86, 108, 132, 134, 153, 173, 181, 181, 199, 201, 201, 205, 215, 231, 245, 277, 286, 320, 336, 652, 660, 664, 664, 1400, 1403, 2162, 2181], "ζ = 1/4*": [57, 65, 81, 104, 119, 129, 143, 148, 163, 175, 178, 188, 194, 205, 211, 211, 239, 253, 269, 283, 312, 329, 652, 658, 666, 667, 1402, 1402, 2156, 2168], "ζ = 1/2": [73, 73, 116, 116, 124, 124, 164, 164, 167, 167, 172, 172, 202, 202, 212, 212, 250, 250, 269, 269, 314, 314, 654, 654, 668, 668, 1402, 1402, 2154, 2154]}, "(0, 0, ζ)": {"ζ = 0": [0, 0, 0, 86, 108, 134, 151, 153, 158, 181, 192, 200, 201, 202, 205, 215, 245, 250, 258, 277, 286, 358, 656, 659, 660, 664, 1400, 1403, 2162, 2188], "ζ = 1/4*": [29, 35, 50, 83, 101, 135, 139, 156, 156, 184, 190, 195, 200, 204, 205, 218, 240, 250, 256, 282, 286, 358, 656, 659, 660, 664, 1400, 1403, 2161, 2189], "ζ = 1/2": [56, 57, 59, 88, 91, 116, 138, 154, 161, 186, 186, 191, 200, 204, 205, 223, 234, 250, 255, 286, 286, 359, 656, 659, 660, 664, 1400, 1403, 2160, 2191]}}, "density_of_states": {"bin_width_cm-1": 200, "percent_of_modes": [42, 32, 0, 13, 0, 0, 1, 6, 0, 0, 5, 1], "percent_imaginary": 0.1}, "mean_frequency_cm-1": null, "zero_point_energy_meV_per_atom": null, "vibrational_entropy_J_per_K_mol_atoms": null, "isochoric_heat_capacity_J_per_K_mol_atoms": null}, "structure": {"cell": {"a": 5.57, "b": 3.91, "c": 6.723, "beta": 100.08}, "sites": [["Sr", "2e", 0.1685, 0.25, 0.3075], ["N", "2e", 0.1414, 0.25, 0.8831], ["N", "2e", 0.3373, 0.25, 0.8403], ["N", "2e", 0.5307, 0.25, 0.7966], ["F", "2e", 0.8076, 0.25, 0.4714]], "relaxed_in": "r²SCAN", "starting_structure": "a calculated one from the Alexandria database"}, "ground_state": {"method": "r²SCAN", "program": "our DFT code", "energy_above_hull_meV_per_atom": 77, "magnetic_order": "none"}, "notes_on_the_results": {"notes": ["There are imaginary modes at 1 of the 10 wavevectors that were calculated. The lowest calculated mode is 27i cm⁻¹ at q = (1/2, 0, 1/2). It has 39% of its kinetic energy on Sr, 31% on F and 30% on N. F moves furthest. So the crystal would distort at 0 K, unless zero-point motion prevents it. Heat can make such a structure stable, which harmonic phonons can't show.", "The sums over the modes don't count as values, since they need every mode to be real. With every imaginary mode taken as a real one of the same size, the sums over the zone give a mean frequency of 461 cm⁻¹, a zero-point energy of 85.8 meV per atom, and at 298 K an entropy of 23.8 and a heat capacity of 18.6 J/(K·mol of atoms). The lowest gap in the spectrum runs from 361 to 652 cm⁻¹."]}, "run_times": {"this_property": ["Our DFT code, r²SCAN single point, 83 runs: from 4 s (10 atoms, 64 k-points) to 21 s (20 atoms, 32 k-points) on 4 vCPUs, summing to 15 min.", "Our DFT code, r²SCAN single point, 30 runs (40 atoms, 16 k-points): 6 to 25 s each on 16 vCPUs, summing to 5.9 min.", "Our DFT code, r²SCAN DFPT permittivity and Born charges with their ground state (10 atoms, 60 k-points, further k-points of its own for the field's response): 7 s on 16 vCPUs (AMD EPYC).", "phonopy, phonon spectrum and thermal properties from given force constants (10 atoms): 3 s on 4 vCPUs (AMD EPYC).", "phonopy, phonon density of states from given force constants (10 atoms): 2 s on 4 vCPUs (AMD EPYC).", "phonopy, phonon dispersion from given force constants (10 atoms): 2 s on 4 vCPUs (AMD EPYC).", "Together these used 2.6 vCPU-hours."]}}